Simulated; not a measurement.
{"formula": "La5SnSe4", "space_group": "I4/m", "property": "orbital make-up of the electronic states", "method": {"name": "r²SCAN+rVV10, with Löwdin's projections of the states", "program": "our DFT code", "known_error": "In our tests on 61 crystals, our DFT code and VASP agreed within 0.05 eV on a centre and 1 point on a share nine times in ten, but another choice of orbitals often changes a share by 10 to 60% of itself, and typically moves a centre by 0.1 eV, or by 0.3 for an early metal's d and 0.7 for a metal's p."}, "notes": ["Our DFT code projects the states on free atoms' orbitals, made orthogonal by Löwdin's method, and our own script averages over energy, so counts and shares are approximate.", "A shell's centre is the mean energy of the middle 80% of its filled states, over all its element's atoms, and its marks are the means around their 10% and 90% points. Its count includes its share of the bonds, so a formally empty shell has one too.", "Energies are from the Fermi level, and states are counted down to −12 eV, or −17 for La 5d, Sn 5s, Sn 5p and Se 4p. A shell may have gaps between its marks, so its centre is a mean and needn't be a level. Weight in a distant band can pull a mark far out, and the centre too.", "Densities of states are of both spins, and are converged to about 5%, except beside narrow peaks and in dips. Those at the Fermi level are averaged over about 0.1 eV, so beside a steep edge they take in its tail.", "The rest of the states lies in shells that aren't named, such as most elements' outer s, or in no orbital, as between the atoms. Most metals' empty p shells aren't projected on, so their neighbours' counts and shares take in part of that weight.", "The d shell of La is wide enough to take in part of the neighbours' states, so its weight in the filled states and at the Fermi level can be too high.", "The f shell of La is empty in the free atom, so its count is mixed in from other states, and its weight in the filled states and at the Fermi level depends much on the projection.", "These states are calculated without spin–orbit coupling, which would split Se 4p and Sn 5p."], "structure": {"cell": {"a": 9.788, "c": 6.189}, "sites": [["La", "2a", 0, 0, 0], ["La", "8h", 0.195, 0.3982, 0], ["Sn", "2b", 0, 0, 0.5], ["Se", "8h", 0.1029, 0.6995, 0]], "relaxed_in": "r²SCAN+rVV10", "starting_structure": "a calculated one from the Alexandria database"}, "values": {"filled_shells": {"La 5d": {"electrons_per_atom": 2.1, "centre_eV": null, "lower_mark_eV": null, "upper_mark_eV": -0.4}, "La 4f": {"electrons_per_atom": 0.2, "centre_eV": -2.17, "lower_mark_eV": -4.5, "upper_mark_eV": -0.1}, "Sn 5s": {"electrons_per_atom": 1.3, "centre_eV": -7.13, "lower_mark_eV": -7.4, "upper_mark_eV": -6.0}, "Sn 5p": {"electrons_per_atom": 2.9, "centre_eV": -1.61, "lower_mark_eV": -2.5, "upper_mark_eV": -1.0}, "Se 4p": {"electrons_per_atom": 4.5, "centre_eV": -4.29, "lower_mark_eV": -5.0, "upper_mark_eV": -3.7}}, "states_at_the_fermi_level_per_eV_per_atom": 0.47, "mean_states_per_eV_per_atom_in_ranges_from_the_fermi_level": {"−1.5 to 0 eV": 0.33, "−0.3 to 0 eV": 0.41, "0 to 0.3 eV": 0.54, "0 to 1.5 eV": 1.21}, "shares_at_the_fermi_level_percent": {"La 5d": 70, "La 4f": 16, "Se 4p": 5, "Sn 5p": 5, "the rest": 5}, "states_at_the_fermi_level_per_eV_per_atom_of_its_element": {"La 5d": 0.66, "La 4f": 0.15, "Sn 5s": 0.004, "Sn 5p": 0.22, "Se 4p": 0.055}}, "ground_state": {"method": "r²SCAN+rVV10", "program": "our DFT code", "energy_above_hull_meV_per_atom": 2, "magnetic_order": "none"}, "repeats": [{"of": "the analysis of the shells", "report": ["Where the record gives no value, any figure that this repeat has for it isn't a value either.", "Our own script projected VASP's r²SCAN+rVV10 states of our DFT code's structure on free atoms' orbitals, made orthogonal by Löwdin's method, so counts and shares are approximate.", "Filled states per atom, of the shells that this analysis covers, with their centre, and in brackets their mean energies around the 10% and the 90% mark: La 5d, 2.1 electrons at −3.03 eV (−8.25 to −0.39); La 4f, 0.2 electrons at −2.21 eV (−4.54 to −0.14); Sn 5s, 1.3 electrons at −7.13 eV (−7.41 to −6.02); Sn 5p, 2.9 electrons at −1.61 eV (−2.53 to −1.03); Se 4p, 4.5 electrons at −4.29 eV (−5.03 to −3.74).", "Energies are from the Fermi level, and states are counted down to −12 eV, or −17 for La 5d, Sn 5s, Sn 5p and Se 4p. A shell may have gaps between its marks, and a little weight in a distant band can pull either one far out. The d shell of La is wide enough to take in part of its neighbours' states, so its count can be too high. The f shell of La is empty in the free atom, so what is counted in it is mixed in from other states, and depends much on the projection."]}, {"of": "the analysis of the Fermi level", "report": ["Where the record gives no value, any figure that this repeat has for it isn't a value either.", "Our own script projected VASP's r²SCAN+rVV10 states of our DFT code's structure on free atoms' orbitals, made orthogonal by Löwdin's method, so counts and shares are approximate.", "States at the Fermi level, per eV and per atom of each element: La 5d 0.649, La 4f 0.156, Sn 5s 0.004, Sn 5p 0.222 and Se 4p 0.056. So the states there are 69% La 5d, 17% La 4f, 5% Sn 5p, 5% Se 4p and 5% in other orbitals. The d shell of La is wide enough to take in part of its neighbours' states, so its share can be too high. The f shell of La is empty in the free atom, so its share depends much on the projection.", "All the states, of both spins, per eV and atom: 0.470 at the Fermi level. Below it they average 0.411 over 0.3 eV and 0.331 over 1.5 eV, and above it 0.539 and 1.189.", "Within 1.5 eV of the Fermi level, and averaged over about 0.1 eV, that density is highest (5.64) at the upper end of that range. It is lowest (0.092) at −1.05 eV."]}], "notes_on_the_results": {"notes": ["Part of La 5d lies far down, among the s bands, which pull its lower mark down to −8.3 eV, and can pull its centre too, which comes out at −3.02 eV, so neither is given as a value.", "Within 1.5 eV of the Fermi level the density of states, per eV and atom and averaged over about 0.1 eV, is highest (5.72) at the upper end of that range. Within 1.5 eV of the Fermi level it is lowest (0.091) at −1.05 eV."]}, "run_times": {"this_property": ["Our DFT code, r²SCAN+rVV10 single point with density of states (10 atoms, 7×7×7 k-mesh, 13×13×13 k-mesh for the density of states): 52 s on 16 vCPUs (AMD EPYC)."]}}